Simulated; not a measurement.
{"formula": "Mn2FeAlC", "space_group": "P4/mmm", "property": "magnetocrystalline anisotropy and orbital moments", "method": {"name": "r²SCAN with spin–orbit coupling, in the projected form, by second variation, summed by tetrahedra, without the spins' canting", "program": "dft", "known_error": "On 20 ferromagnetic metals in our tests, given their measured structures and orders, it had the measured easy direction for 16 and the anisotropy constant within a factor of two for 10, but another order can reverse its sign. r²SCAN has no unique form for spins that can tilt. On 60 random magnets with small cells, in the DFT code but with smearing, older PAW data and coarser k-meshes, the spin–orbit part in its multicollinear form, which we trust less, differed from the projected form's by a median of 21%, and had the other sign for 6."}, "notes": ["The anisotropy is for 0 K, and includes the dipolar energy. We haven't tested the orbital moments against measurements.", "The remaining notes are on the crystal's structure and ground state.", "r²SCAN puts the magnetic metals Cr, Fe and Co too low in energy beside many of their compounds, so one that has been made can seem unstable, most of all where that element is among its competing phases.", "r²SCAN can give a metal moments that are too large, or that the real one lacks, and can choose the wrong order."], "caution": "The crystal's structure or ground state is in some doubt; see the notes after the results.", "structure": {"cell": {"a": 3.975, "c": 3.778}, "sites": [["Mn", "2e", 0, 0.5, 0.5], ["Fe", "1a", 0, 0, 0], ["Al", "1c", 0.5, 0.5, 0], ["C", "1b", 0, 0, 0.5]], "relaxed_in": "r²SCAN", "starting_structure": "a calculated one from the Open Quantum Materials Database"}, "values": {"anisotropy_constant_MJ_per_m3": 0.16, "anisotropy_energy_meV_per_magnetic_atom": 0.019, "easy_axis": "[0.10 0.10 1]", "hard_axis": "[1 1 −0.22]", "direction_is_clear_of_the_k_point_error": true, "orbital_moments_μB": {"spins along [0.10 0.10 1]": {"Mn": 0.013, "Fe": 0.055}, "spins along [1 −1 0]": {"Mn": 0.011, "Fe": 0.039}}}, "ground_state": {"method": "r²SCAN", "program": "dft", "energy_above_hull_meV_per_atom": 38, "magnetic_order": "antiferromagnetic"}, "notes_on_the_results": {"notes": ["In the calculated order, spins are opposed in 1/4 of the Fe–Mn pairs at 2.74 Å and in 1/4 of the Mn–Mn pairs at 2.81 Å. The real crystal's pattern can be another.", "Spin–orbit coupling is added to the collinear state by second variation. In r²SCAN the spin moments within atomic spheres are Mn ±2.83; Fe ±2.14; Al ±0.09; C ±0.16 and 0.00 μB. The magnetic atoms are taken to be those of Mn and Fe.", "The easiest direction is [0.10 0.10 1]. Spins along [1 −1 0] cost 0.0195 meV per magnetic atom more, and along [1 1 −0.22], the hardest, 0.0972. The barrier between the first two is K = 0.157 MJ/m³, to within about 0.006 from the k-points and how they are summed. The order has less symmetry than the crystal, and this is for the domain whose spins are reversed by the shortest step along [0 1 −1] and kept by that along [011].", "In meV per magnetic atom, the energy along [1 −1 0] less that along [0.10 0.10 1] is made of +0.054 from spin–orbit coupling in second variation with smearing, −0.001 from removing the smearing and −0.033 from the dipolar fields between the atoms (without a sample's shape). Half the change in each element's spin–orbit energy is Mn +0.101, Fe −0.047, Al +0.000, C −0.001. That splits what two elements cause together equally between them, and would add up to the first part if second order were exact.", "Orbital moments are means over a site's atoms, projected on orthogonalised (Löwdin) atomic orbitals, in second variation, and positive where parallel to the atom's spin.", "The dipolar part is summed over the spin density of the run without spin–orbit coupling. It leaves out each atom's field on itself, taking an atom to be all the points that lie nearest to it. With touching spheres as the atoms, it would be −0.029 meV per magnetic atom, in place of −0.033.", "In its projected form, r²SCAN sees the spin density only along the direction that is being tested, so a tilt of the spins away from that direction has no exchange field. Symmetry lets the spins cant when they lie along some of these directions. The projected form leaves out the energy of that canting, which can exceed the whole anisotropy, and reverse its sign.", "The finest k-mesh has 1,568 points. The directions' energies are summed on it by tetrahedra, which have no smearing but converge more slowly with the k-mesh. The density, the spin and orbital moments and the elements' shares have a Gaussian smearing of 0.1 eV. The PAW data and the cutoff, of 561 eV, are the defaults of the DFT code.", "The remaining notes are on the crystal's structure and ground state.", "In its magnetic order, a distortion strains the crystal by up to 1.0% and shifts atoms by up to 0.07 Å, which is averaged out in the structure that is given."]}, "run_times": {"this_property": ["r²SCAN single point (20 atoms, 196 k-points, spin-polarised): 51 s on 8 vCPUs (Intel Xeon).", "NumPy and SciPy, dipolar sum over the spin density: 12 s on 8 vCPUs (Intel Xeon).", "r²SCAN single point with force-theorem magnetic anisotropy, continued from the converged state (20 atoms, 196 k-points, 1,568-point k-mesh for the non-self-consistent bands, spin-polarised): 17 min on 8 vCPUs (Intel Xeon).", "Together these used 2.3 vCPU-hours."]}}